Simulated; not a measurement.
{"defect": "interstitial Si", "place": "1.0 Å into the amorphous SiO₂ from interface 1, Si(001) under SiO₂", "stack": "SiO₂ on Si(001) (model 3)", "series": ["interstitial Si in a stack of SiO₂ on Si(001) (model 3), by its depth at interface 1, Si(001) under SiO₂"], "model": "The clean cell has 208 atoms and is 10.9 × 10.9 Å in the plane. It repeats 18 Å of Si and 12 Å of amorphous SiO₂, with no vacuum. In the plane the Si has r²SCAN's lattice constant (a = 5.444 Å). The film is one small, fully bonded network of about 2.2 g/cm³, which stands in for the glass. The channel's atoms with one, two and three bonds to O number 2, 5 and 2 at interface 1, and 2, 5 and 0 at interface 2. The cell is one of 48 networks that were annealed by switching bonds under a model of springs, with six H atoms on chosen sorts of site. The learned potential PET-MAD relaxed the lowest, and r²SCAN chose among eight for a low energy, a clean gap, a small field in the channel and a usual density. The cell was aged until 47 anneals and pushes with PET-MAD proposed nothing that r²SCAN put 0.01 eV lower. r²SCAN then relaxed its atoms and its period. A real interface has many local structures, and this is only one. The disorder of so small a cell leaves a built-in field of about 0.5 V/nm in the film, in HSE06, which shifts its levels with depth.", "method": "Plane-wave PAW DFT in our DFT code, with waves that fade out about a cutoff of 510 eV and end at 561, the one k-point (¼, ¼, ¼) and 0.01 eV of Gaussian smearing. The meta-GGA r²SCAN and the screened hybrid HSE06 each relaxed all the atoms, at a fixed lattice. The learned potential PET-MAD, which knows no charge, relaxed 74 starts near this site and proposed 32 forms. Rough neutral single points, and then the relaxed states' orbitals, suggested which charges could be stable with the Fermi level between about -1.6 and 2.7 eV on HSE06's scale below. No charge past ±4 was tried, nor past ±2 in a cell that differs from the clean one only by an O atom or an added H. r²SCAN relaxed the likeliest forms, and some that were built by rule, with the charge +3, +2, +1, 0, −1 or −2. In each charge that it held, it also relaxed any new form among the lowest two that another learned potential found from those forms and 32 or more distortions. That search had two rounds, whose starts and forms are counted together, repeats included. The second had more and other distortions, and handed up to twice as many forms to r²SCAN. HSE06 relaxed the lowest of them and further starts, with the charge +2, +1 or 0. Each charge's lowest state was then solved again, in every functional, with a free spin and a search for lower electronic states. A charge counts only if it stays at the defect. Its periodic images are removed by this study's own solution of Komsa and Pasquarello's model, with a Gaussian charge and a fitted dipole between layers of calculated permittivity, lined up at the far atoms. As a check, HSE06 relaxed each state again in a cell of twice the area, without that search. A layer's band edges are calculated apart, in the same functional on a k-mesh, and lined up by the potential at its inner atoms. They are the bulk material's, and lack a thin layer's confinement, though a monolayer's are those of the lone sheet. A crystal's have r²SCAN's shift from spin–orbit coupling, which nothing else has, and a glass's lie in the tails of its bands. No energy has vibrations or temperature.", "known_errors": "Against 10 measured levels of dangling bonds at Si and SiC under SiO₂, HSE06 was 0.58 eV off on average (28% of the gap). That failed our check, as it did no better between like cases than predicting no change. On Si its +1/0 levels were on average 0.31 eV too low (28%), and its 0/−1 levels 0.13 eV too high (12%). On SiC those of a C adatom over a second-layer C, which may not be the measured centre, were 2.01 eV too high (62%). Against 46 measured levels of main-group defects in bulk crystals, placed in the middle of such stacks' channels, HSE06 gave a value for 43, and was 0.13 eV off on average (7% of the gap). That missed our marks, but beat predicting no change between like cases. Against 24 measured levels of transition metals placed likewise, HSE06 was 0.18 eV off on average (13% of the gap). That passed our check. Against 9 measured levels in insulators, which are less surely assigned, HSE06 gave a value for 7, and was 0.54 eV off on average (8% of the insulator's calculated gap), mostly too low. That missed our marks, but beat predicting no change between like cases. Against 36 measured valence offsets at insulators, HSE06 was 0.73 eV off on average (36% of their size), mostly too low. That missed our marks, but beat predicting no change between like cases. HSE06's isotropic hyperfine couplings were a median of 22% from 9 measured ones. That missed our marks, but beat predicting no change between like cases. This stack's HSE06 barrier for holes from Si into amorphous SiO₂, as a mean over its interfaces, is 0.69 eV (15%) under the median of 4 laboratories' measurements. This stack's HSE06 barrier for electrons from the valence edge of Si into amorphous SiO₂, as a mean over its interfaces, is 0.55 eV (13%) under the median of 2 laboratories' measurements. A 4×4 k-mesh moved r²SCAN's formation energies of seven defects by up to 0.03 eV (about 1%) in a stack on Si that is 12 Å wide, and a Si vacancy's by 0.18 eV (about 5%) in one of 11 Å. The search for forms had one round unless the method says two, and it can miss a lower one, above all in a glass. After one round, a harder search put some charge over 0.1 eV lower in r²SCAN in 18 of 70 random defects, by 0.55 eV on average (19% of those formation energies) and up to 1.3. After two, a third round did so in 8 of 50 others, by 0.47 eV on average (23% of those formation energies) and up to 1.0. A state with fewer than two unpaired electrons had our DFT code's light search for lower electronic states, and its standard one lowered none of 180 such states. In 139 defects, VASP's r²SCAN levels on the same structures differed by 0.02 eV on average (0.8% of the first layer's HSE06 gap).", "notes": ["In HSE06 these atoms have left their sites in the clean stack, by up to 2.2 Å: in charge 0, O191. The energies and levels of such a charge include that rearrangement.", "In HSE06's charge +1 and 0 one of the stack's own H atoms has left its bond (Si102–H109), which makes another defect. Its energy and levels include that reaction.", "In HSE06's charge +1 and 0 the added atom has pushed one of the stack's own over 2 Å away. The place given is the added atom's, and the trap may lie several Å from it.", "The defect may have further levels in its own layer's wider gap, since a charge whose orbital lies in the bands of Si can't be kept on it here.", "At a level outside the gap of Si, one of the two charges would in time give its carrier to those bands. It stays at the defect here, since this thin cell's gap is wider or its own atoms hold it."], "conventions": "Edges, levels and orbitals count from each functional's own valence edge of Si, where that layer comes nearest to the defect. A formation energy has the Fermi level there, and exchanges atoms with Si. A solid element has its r²SCAN structure, a dense k-mesh, and no spin unless it's Cr, Mn, Fe, Co or Ni. Atoms keep their numbers in the clean stack. The near atoms' places count from the defect's centre, with z across the layers. Each is at its periodic image nearest that, so a bond may cross the cell's edge. An IAO charge is an atom's charge in our DFT code's intrinsic atomic orbitals. A distortion includes any shift of whole layers against each other, which so small a cell can exaggerate.", "band_edges_eV": {"HSE06": {"Si": {"valence": 0.0, "conduction": 1.13}, "amorphous SiO₂": {"valence": -3.49, "conduction": 3.98}}, "HISS": {"Si": {"valence": 0.0, "conduction": 1.41}, "amorphous SiO₂": {"valence": -3.99, "conduction": 4.56}}, "TASK": {"Si": {"valence": 0.0, "conduction": 1.0}, "amorphous SiO₂": {"valence": -3.3, "conduction": 5.2}}, "r²SCAN": {"Si": {"valence": 0.0, "conduction": 0.76}, "amorphous SiO₂": {"valence": -2.91, "conduction": 3.46}}, "G₀W₀ from HSE06, in the bulk crystal, on HSE06's scale, with no like correction to the defect's levels": {"known_error": "G₀W₀'s edges aren't shown to be better than the hybrids'. It has no vertex terms or vibrations, its gap of Si is 1.41 eV, or 26% over the 1.12 measured at room temperature, and a start from r²SCAN made seven crystals' gaps 6 to 15% narrower.", "Si": {"valence": -0.55, "conduction": 0.86}}}, "lowest held charges as the Fermi level rises through the gap of Si": {"HSE06": ["0"], "HISS": ["0"], "TASK": ["0"], "r²SCAN": ["0"]}, "charge_transition_levels": [{"charges": "+2/+1", "eV": {"HSE06": -0.18, "HISS": -0.16, "TASK": -1.12, "r²SCAN": -0.57}, "against Si": {"under the valence edge": ["HSE06", "HISS", "TASK", "r²SCAN"]}, "in_HSE06": {"both_charges_can_be_the_lowest": false, "mass_weighted_distortion_angstrom_root_u": 19.1, "note": "The two charges differ in their bonds, so the distortion and any relaxation energy include that rebonding, which may have a barrier.", "from the edges of Si, eV": {"over_valence": -0.18, "under_conduction": 1.31}, "from the edges of amorphous SiO₂, eV": {"over_valence": 3.31, "under_conduction": 4.17}, "eV in a cell of twice the area": -0.22}}, {"charges": "+2/0", "eV": {"HSE06": -0.72, "HISS": -0.63, "TASK": -1.39, "r²SCAN": -0.96}, "against Si": {"under the valence edge": ["HSE06", "HISS", "TASK", "r²SCAN"]}, "in_HSE06": {"both_charges_can_be_the_lowest": true, "mass_weighted_distortion_angstrom_root_u": 24.2, "note": "The two charges differ in their bonds, so the distortion and any relaxation energy include that rebonding, which may have a barrier.", "from the edges of Si, eV": {"over_valence": -0.72, "under_conduction": 1.84}, "from the edges of amorphous SiO₂, eV": {"over_valence": 2.77, "under_conduction": 4.7}, "eV in a cell of twice the area": -0.73}}, {"charges": "+1/0", "eV": {"HSE06": -1.26, "HISS": -1.11, "TASK": -1.65, "r²SCAN": -1.35}, "against Si": {"under the valence edge": ["HSE06", "HISS", "TASK", "r²SCAN"]}, "in_HSE06": {"both_charges_can_be_the_lowest": false, "mass_weighted_distortion_angstrom_root_u": 15.4, "note": "The two charges differ in their bonds, so the distortion and any relaxation energy include that rebonding, which may have a barrier.", "from the edges of Si, eV": {"over_valence": -1.26, "under_conduction": 2.38}, "from the edges of amorphous SiO₂, eV": {"over_valence": 2.23, "under_conduction": 5.24}, "at the fixed atoms of charge +1": {"vertical_level_eV": 0.89, "relaxation_energy_eV": 2.15}, "eV in a cell of twice the area": -1.24}}], "U = E(q+1) + E(q−1) − 2E(q), in eV, by q": {"+1": {"HSE06": -1.07, "HISS": -0.95, "TASK": -0.53, "r²SCAN": -0.78}}, "charge_states": [{"charge": "+2", "formation_energy_eV": {"HSE06": 2.56, "HISS": 2.38, "r²SCAN": 3.05}, "in_HSE06": {"net_spin_moment_mu_B": 0, "atoms": [{"atom": "Si209", "bonds_angstrom": {"O208": 1.852, "O108": 1.859, "O203": 1.909}, "bond_angles_degrees": [78.1, 90.3, 90.8], "iao_charge": 0.93}], "new_bonds_angstrom": {"O108–Si209": 1.86, "O203–Si209": 1.91, "O208–Si209": 1.85}, "largest_move_of_a_host_atom_angstrom": {"within 5 Å": 0.39, "beyond": 0.31}, "included_correction_for_periodic_images_eV": 0.25, "near_atoms_angstrom": {"O191": [-0.69, 1.03, 0.15], "H109": [-0.59, -1.28, -0.61], "Si131": [0.4, 2.24, 0.18], "Si125": [-2.28, 0.65, 0.36], "O190": [1.74, 1.71, -0.57], "Si102": [-0.16, -1.67, -1.96], "O152": [-2.93, -0.85, 0.05], "O204": [0.85, 2.68, 1.65], "O201": [-2.47, 0.87, 1.96], "Si99": [2.41, 1.18, -1.95], "Si91": [0.85, 0.01, -3.23], "O196": [-0.17, 3.58, -0.57], "O166": [2.26, -0.51, 2.81], "O177": [1.27, -2.85, 2.14], "Si209": [3.55, -1.31, -0.16], "Si97": [1.46, -3.26, -1.45], "O208": [3.66, 0.03, -1.43], "O197": [1.06, -4.03, -0.11], "O108": [3.04, -2.53, -1.47], "O203": [5.37, -1.45, -0.73]}}, "change of HSE06's formation energy in a cell of twice the area, eV": 0.04, "higher_forms_without_the_electronic_search": {"HSE06": [{"eV_higher": 0.72, "net_spin_moment_mu_B": 0, "new_bonds_angstrom": {"Si98–Si209": 2.35, "O108–Si209": 1.8, "O208–Si209": 1.59}, "broken_bonds_angstrom": {"Si98–O208": 3.14}}], "r²SCAN": [{"eV_higher": 0.16, "net_spin_moment_mu_B": 0, "new_bonds_angstrom": {"Si98–Si209": 2.36, "O108–Si209": 1.88, "O208–Si209": 1.61}, "broken_bonds_angstrom": {"Si98–O208": 3.08}}, {"eV_higher": 0.25, "net_spin_moment_mu_B": 0, "new_bonds_angstrom": {"O203–Si209": 1.83, "O208–Si209": 1.77}}, {"eV_higher": 0.46, "net_spin_moment_mu_B": 0, "new_bonds_angstrom": {"O190–Si209": 1.89, "O208–Si209": 1.76}}, {"eV_higher": 0.57, "net_spin_moment_mu_B": 0, "new_bonds_angstrom": {"H109–Si209": 1.72, "O191–Si209": 1.86}}]}}, {"charge": "+1", "formation_energy_eV": {"HSE06": 2.37, "HISS": 2.22, "r²SCAN": 2.49}, "in_HSE06": {"net_spin_moment_mu_B": 1, "atoms": [{"atom": "Si209", "bonds_angstrom": {"H109": 1.478, "O191": 1.816, "Si102": 2.329}, "bond_angles_degrees": [98.7, 108.5, 125.7], "iao_charge": 0.56}, {"atom": "Si102", "bonds_angstrom": {"Si209": 2.329, "Si91": 2.34, "Si97": 2.344, "Si94": 2.371}, "bond_angles_degrees": [91.9, 99.7, 108.4, 110.2, 110.3, 134.2], "iao_charge": -0.14, "iao_charge_in_the_clean_stack": 0.0}, {"atom": "H109", "bonds_angstrom": {"Si209": 1.478}, "iao_charge": -0.06, "iao_charge_in_the_clean_stack": -0.06}], "new_bonds_angstrom": {"Si102–Si209": 2.33, "H109–Si209": 1.48, "O191–Si209": 1.82}, "broken_bonds_angstrom": {"Si102–H109": 3.41}, "largest_move_of_a_host_atom_angstrom": {"within 5 Å": 2.02, "beyond": 0.17}, "hirshfeld_spins": {"Si209": 0.61}, "hyperfine_couplings_MHz": [{"atom": "Si209", "isotope": "Si-29", "isotropic": -534.4, "principal_values": [-692.1, -457.2, -453.7]}, {"atom": "Si102", "isotope": "Si-29", "isotropic": -64.3, "principal_values": [-83.3, -57.1, -52.6]}, {"atom": "H109", "isotope": "H-1", "isotropic": 49.0, "principal_values": [40.9, 49.9, 56.3]}, {"atom": "Si94", "isotope": "Si-29", "isotropic": -26.6, "principal_values": [-42.8, -18.8, -18.3]}], "localised_orbitals": [{"eV": 0.76, "spin": "down", "filling": 0.0, "share_on_the_near_atoms": 0.76, "largest_shares": {"Si209": 0.43, "Si102": 0.12, "Si94": 0.08}}], "included_correction_for_periodic_images_eV": 0.1, "near_atoms_angstrom": {"Si209": [0.15, -0.79, 0.14], "O191": [-0.62, 0.86, 0.14], "H109": [-0.48, -1.32, 1.37], "Si131": [0.41, 2.28, 0.14], "Si125": [-2.38, 0.67, 0.34], "O190": [1.72, 1.8, -0.62], "Si102": [-0.05, -1.7, -1.99], "O152": [-2.73, -0.9, 0.06], "O204": [0.76, 2.63, 1.66], "O201": [-2.47, 0.94, 1.94], "Si99": [2.49, 1.18, -1.94], "Si91": [0.93, 0.01, -3.25], "O196": [-0.35, 3.5, -0.56], "O166": [2.28, -0.52, 2.76], "O177": [1.42, -2.93, 2.09], "Si97": [1.53, -3.36, -1.51], "O197": [1.0, -4.07, -0.15], "Si94": [-1.83, -2.69, -3.2]}}, "change of HSE06's formation energy in a cell of twice the area, eV": 0.01, "higher_forms_without_the_electronic_search": {"HSE06": [{"eV_higher": 0.12, "net_spin_moment_mu_B": 1, "new_bonds_angstrom": {"O108–Si209": 1.64, "O208–Si209": 1.97}, "broken_bonds_angstrom": {"Si90–O108": 3.17}}], "r²SCAN": [{"eV_higher": 0.16, "net_spin_moment_mu_B": 1, "new_bonds_angstrom": {"O108–Si209": 1.65, "O208–Si209": 1.96}, "broken_bonds_angstrom": {"Si90–O108": 3.18}}, {"eV_higher": 0.39, "net_spin_moment_mu_B": 1, "new_bonds_angstrom": {"Si99–Si209": 2.43, "O108–Si209": 1.82, "O208–Si209": 1.63}, "broken_bonds_angstrom": {"Si99–O208": 3.19}}, {"eV_higher": 0.48, "net_spin_moment_mu_B": 1, "new_bonds_angstrom": {"Si98–Si209": 2.33, "O108–Si209": 1.83, "O208–Si209": 1.61}, "broken_bonds_angstrom": {"Si98–O208": 3.13}}, {"eV_higher": 0.71, "net_spin_moment_mu_B": 1, "new_bonds_angstrom": {"O108–Si209": 1.94, "O208–Si209": 1.88}}, {"eV_higher": 0.83, "net_spin_moment_mu_B": 1, "new_bonds_angstrom": {"O108–Si209": 1.97, "O203–Si209": 1.95, "O208–Si209": 1.66}, "broken_bonds_angstrom": {"Si98–O208": 2.92}}, {"eV_higher": 2.05, "net_spin_moment_mu_B": 1, "new_bonds_angstrom": {"O190–Si209": 1.63, "O208–Si209": 1.83}, "broken_bonds_angstrom": {"Si99–O190": 2.7}}]}}, {"charge": "0", "formation_energy_eV": {"HSE06": 1.12, "HISS": 1.11, "r²SCAN": 1.14}, "in_HSE06": {"net_spin_moment_mu_B": 0, "atoms": [{"atom": "Si209", "bonds_angstrom": {"H109": 1.476, "Si125": 2.245, "Si102": 2.379, "Si131": 2.394}, "bond_angles_degrees": [100.7, 103.8, 104.7, 105.4, 119.1, 124.4], "iao_charge": -0.09}, {"atom": "Si102", "bonds_angstrom": {"Si91": 2.319, "Si97": 2.362, "Si209": 2.379, "Si94": 2.402}, "bond_angles_degrees": [94.2, 101.9, 104.9, 109.1, 112.2, 133.2], "iao_charge": -0.13, "iao_charge_in_the_clean_stack": 0.0}, {"atom": "H109", "bonds_angstrom": {"Si209": 1.476}, "iao_charge": -0.04, "iao_charge_in_the_clean_stack": -0.06}, {"atom": "Si103", "bonds_angstrom": {"O191": 1.642, "Si96": 2.35, "Si95": 2.368, "Si105": 2.377}, "bond_angles_degrees": [95.6, 97.2, 113.9, 114.0, 118.3, 119.1], "iao_charge": 0.52, "iao_charge_in_the_clean_stack": -0.19}, {"atom": "Si125", "bonds_angstrom": {"O152": 1.614, "O191": 1.627, "O201": 1.627, "Si209": 2.245}, "bond_angles_degrees": [97.8, 107.9, 110.0, 111.2, 114.1, 115.5], "iao_charge": 1.47, "iao_charge_in_the_clean_stack": 1.49}, {"atom": "Si131", "bonds_angstrom": {"O190": 1.625, "O204": 1.63, "O196": 1.638, "Si209": 2.394}, "bond_angles_degrees": [102.6, 104.8, 107.3, 108.3, 108.5, 124.6], "iao_charge": 1.45, "iao_charge_in_the_clean_stack": 1.83}, {"atom": "O191", "bonds_angstrom": {"Si125": 1.627, "Si103": 1.642}, "bond_angles_degrees": [173.1], "iao_charge": -0.91, "iao_charge_in_the_clean_stack": -0.92}], "new_bonds_angstrom": {"Si102–Si209": 2.38, "Si103–O191": 1.64, "H109–Si209": 1.48, "Si125–Si209": 2.25, "Si131–Si209": 2.39}, "broken_bonds_angstrom": {"Si102–H109": 3.1, "Si103–Si125": 3.26, "Si131–O191": 3.65}, "largest_move_of_a_host_atom_angstrom": {"within 5 Å": 2.27, "beyond": 0.87}, "included_correction_for_periodic_images_eV": 0.0, "near_atoms_angstrom": {"Si209": [0.0, 0.0, 0.0], "H109": [1.05, -0.59, 0.86], "Si125": [-2.12, 0.05, 0.75], "Si102": [-0.05, -1.39, -1.93], "Si131": [0.66, 2.3, -0.01], "O191": [-2.73, 1.02, -0.41], "O190": [2.09, 2.26, -0.78], "O201": [-2.19, 0.68, 2.25], "O204": [0.93, 2.73, 1.54], "O152": [-2.91, -1.35, 0.69], "Si91": [1.02, 0.16, -3.28], "O196": [-0.23, 3.52, -0.63], "Si99": [2.64, 1.36, -2.03], "O166": [2.33, -0.6, 2.78], "Si97": [1.46, -3.15, -1.45], "O177": [1.09, -2.84, 2.24], "O197": [0.97, -3.9, -0.1], "Si103": [-3.39, 1.84, -1.67], "Si94": [-1.81, -2.55, -3.08], "Si96": [-1.94, 2.87, -3.21], "Si95": [-4.45, 0.44, -3.27], "Si105": [-4.89, 3.18, -0.42]}}, "change of HSE06's formation energy in a cell of twice the area, eV": 0.02, "higher_forms_without_the_electronic_search": {"r²SCAN": [{"eV_higher": 1.11, "net_spin_moment_mu_B": 0, "new_bonds_angstrom": {"Si102–Si209": 2.36, "H109–Si209": 1.49, "Si131–Si209": 2.39, "O191–Si209": 1.63}, "broken_bonds_angstrom": {"Si102–H109": 2.96, "Si131–O191": 3.1}}, {"eV_higher": 1.33, "net_spin_moment_mu_B": 0, "new_bonds_angstrom": {"Si102–Si209": 2.37, "H109–Si209": 1.51, "O191–Si209": 2.0}, "broken_bonds_angstrom": {"Si102–H109": 3.13}}, {"eV_higher": 1.74, "net_spin_moment_mu_B": 0, "new_bonds_angstrom": {"Si99–Si209": 2.43, "O108–Si209": 1.96, "O208–Si209": 1.67}, "broken_bonds_angstrom": {"Si99–O208": 3.18}}, {"eV_higher": 2.01, "net_spin_moment_mu_B": 0, "new_bonds_angstrom": {"Si98–Si209": 2.38, "O108–Si209": 2.12, "O208–Si209": 1.65}, "broken_bonds_angstrom": {"Si98–O208": 3.07}}, {"eV_higher": 2.05, "net_spin_moment_mu_B": 0, "new_bonds_angstrom": {"O108–Si209": 1.62, "O208–Si209": 1.97}, "broken_bonds_angstrom": {"Si90–O108": 3.06}}, {"eV_higher": 2.27, "net_spin_moment_mu_B": 0, "new_bonds_angstrom": {"O108–Si209": 1.95, "O203–Si209": 1.88, "O208–Si209": 1.66}, "broken_bonds_angstrom": {"Si98–O208": 3.23}}, {"eV_higher": 3.26, "net_spin_moment_mu_B": 0, "new_bonds_angstrom": {"O108–Si209": 1.96, "O208–Si209": 1.94}}]}}], "to_add_to_HSE06's_formation_energies_eV": {"with Si from amorphous SiO₂ that is in equilibrium with the element O": 8.58}, "charges_tried_and_not_held": {"r²SCAN": {"+3": "a hole lay in the stack's own filled states, wholly or in part", "−1": "an electron lay in the stack's own empty states, wholly or in part", "−2": "an electron lay in the stack's own empty states, wholly or in part"}}, "agreement_of_the_functionals": {"formation_energies_of_one_sign": "3 of 3"}, "run_times": ["r²SCAN relaxation in our DFT code (208 atoms): 37 s on 16 vCPUs (AMD EPYC).", "search of the defect's forms with the learned potential PET-MAD, 2 runs (209 atoms): 241 to 432 s each on 16 vCPUs (AMD EPYC, Intel Xeon).", "r²SCAN single point with a search for lower states in our DFT code (208 atoms): 67 s on 16 vCPUs (AMD EPYC).", "r²SCAN rough single points on the proposed forms in our DFT code, 8 runs (209 atoms): 82 to 111 s each on 16 vCPUs (AMD EPYC 9755, Intel Xeon 6975P-C).", "r²SCAN relaxation in our DFT code, 40 runs (208 to 209 atoms): 10 to 19 s each on one H100.", "relaxations with a learned potential, and not DFT, 6 runs (209 atoms): 8 to 26 s each on one shared H100.", "r²SCAN single point with a search for lower states in our DFT code, 7 runs (209 atoms): 10 to 25 s each on one H100.", "HSE06 relaxation in our DFT code, 2 runs (208 to 416 atoms): 17 to 32 s each on one H200.", "HSE06 single point with a search for lower states in our DFT code (208 atoms): 27 s on one H200.", "HSE06 relaxation in our DFT code, 8 runs (209 to 417 atoms): 12 to 57 s each on one H100.", "HSE06 single point with a search for lower states in our DFT code, 4 runs (209 atoms): 26 to 30 s each on one H100.", "HISS single point with a search for lower states in our DFT code, 3 runs (209 atoms): 41 to 42 s each on one H100.", "HISS single point with a search for lower states in our DFT code (208 atoms): 50 s on one H200.", "TASK single point with a search for lower states in our DFT code, 3 runs (209 atoms): 10 to 13 s each on one H100.", "TASK single point with a search for lower states in our DFT code (208 atoms): 72 s on 16 vCPUs (AMD EPYC)."]}